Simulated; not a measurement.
{"formula": "CuTe", "space_group": "P-3m1", "property": "Bader charges", "method": {"name": "r²SCAN+rVV10, with Bader's analysis of the density", "program": "our DFT code", "known_error": "In our tests on over 100 crystals, our DFT code's and VASP's mean charges of an element differed by 0.01 e in the median, and by about 0.3 e at most, in perchlorates, where our DFT code's match a calculation with all the electrons."}, "notes": ["A Bader charge is not an oxidation state: in a salt it's usually smaller, and in an alloy it also counts how the atoms share the space.", "Our own script averages the atoms' charges, and gives any maximum of the density on a bond between two like atoms of a non-metal or metalloid to those atoms.", "Electrons between the atoms, as in an electride, count as an atom's unless the density has a maximum there.", "The values leave out spin–orbit coupling."], "values": {"mean_charges_e": {"Cu": 0.16, "Te": -0.16}, "mean_basin_volumes_Å3": {"Cu": 13.8, "Te": 33.2}}, "structure": {"cell": {"a": 3.88, "c": 7.199}, "sites": [["Cu", "2d", "1/3", "2/3", 0.0914], ["Te", "2d", "1/3", "2/3", 0.7326]], "relaxed_in": "r²SCAN+rVV10", "starting_structure": "a calculated one from the Alexandria database"}, "ground_state": {"method": "r²SCAN+rVV10", "program": "our DFT code", "energy_above_hull_meV_per_atom": 8, "magnetic_order": "none"}, "notes_on_the_results": {"notes": ["The remaining notes are on the crystal's structure and ground state.", "The crystal lies 8 meV per atom above another structure of this formula, a measured one (COD 1526237) in space group Pmmn."]}, "run_times": {"this_property": ["Our DFT code, r²SCAN+rVV10 single point with Bader charges (4 atoms, 2,601 k-points): 35 s on 4 vCPUs (Intel Xeon)."]}}